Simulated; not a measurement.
{"material": "amorphous Ga₀.₅Si₀.₅O₁.₀₇N₀.₄₆ on 4H-SiC", "family": "amorphous insulators on GaN and silicon carbide", "design": {"channel": "4H-SiC", "host": "Si", "guest": "Ga", "share": 0.5, "nitrogen": 0.3}, "what": "one cell of amorphous Ga₀.₅Si₀.₅O₁.₀₇N₀.₄₆", "formula": "Ga25N23O53Si25", "method": "Quenched from the melt with the learned potential PET-MAD, which also gave the vibrations, and relaxed with its cell in r²SCAN (our DFT code). The gap with vibrations is from one snapshot, so its difference from the gap at rest is noisy. A gap is at Γ. It passes over one filled level for every 20 anions, and up to as many empty ones that are spread over fewer than ten atoms. The optical permittivity is from r²SCAN in VASP.", "check_against_measurements": {"summary": "Barriers for holes were compared with 18 photoemission values from three groups, mostly of simple oxides on GaN. A change of insulator within one group's values was 0.63 eV off, against 1.03 eV for predicting no change, but among the metal oxides alone it was hardly better than predicting no change. Barriers for electrons failed the same check (1.6 eV off, no better than no change), and oxynitrides, the interface's own dipole and the other properties are unchecked.", "properties": {"barrier for holes": {"bar": "missed, with an error in a change of 0.63 eV, where 0.5 was allowed and predicting no change gives 1.03", "least_change_taken_as_resolved": "0.65 eV"}}, "failed": {"barrier for electrons": "an error in a change of 1.63 eV, against a bar of 0.50 and 1.60 for predicting no change"}}, "known_limit": "Against 12 measured cases on GaN and SiC, ten of this method's conduction edges were within about 0.8 eV, as often high as low. MgO's was about 3 eV too low, and that of an oxide of Al and Ti 1.5 eV too high. So a change in the barrier for electrons between insulators was no better than predicting none.", "caveats": ["By our own rule, a cell is partly crystallised if its cations' strongest Bragg peak is over half a perfect crystal's. Glassy ones have 0.15 to 0.4 of it, and some lie between.", "The hybrid's gaps of these glasses can miss those of real films by about 2 eV either way. Silica's is 9.9 eV against a measured 8.9 (Afanas'ev and Stesmans, 2000), and MgO's barriers on GaN are 2.3 eV for holes and 0.1 for electrons, against a measured 1.2 and 2.8 (Supardan and colleagues, 2019)."], "quench_ps": 14.4, "partly_crystallised": false, "density_g_cm3": 3.451, "optical_permittivity_zz": 3.001, "gap_ev": {"r2scan": 2.857, "hse06": 3.908, "dielectric_dependent_pbe0": 5.424, "dielectric_dependent_pbe0_with_vibrations": 5.32}, "cations": {"Ga": {"anions_around": 3.92, "median_bond_angstrom": 1.889}, "Si": {"anions_around": 4.0, "median_bond_angstrom": 1.642}}, "largest_force_left_ev_angstrom": 0.037, "structure_from_learned_potential": {"lattice_angstrom": [[12.049, 0.0, 0.0], [0.0, 12.049, 0.0], [0.0, 0.0, 12.049]], "sites_fractional": [["Ga", 0.2059, 0.4989, 0.8836], ["Si", 0.2388, 0.9532, 0.5965], ["Si", 0.8541, 0.7899, 0.5654], ["O", 0.5664, 0.5577, 0.9889], ["O", 0.3481, 0.5309, 0.8542], ["O", 0.5937, 0.8573, 0.0141], ["Ga", 0.1355, 0.9606, 0.9192], ["O", 0.1769, 0.7662, 0.4242], ["N", 0.0192, 0.919, 0.2066], ["O", 0.9531, 0.035, 0.9881], ["Si", 0.2301, 0.6197, 0.1024], ["Si", 0.3718, 0.2515, 0.886], ["O", 0.7216, 0.3763, 0.9435], ["N", 0.1719, 0.0666, 0.5461], ["Si", 0.3597, 0.9943, 0.8225], ["Si", 0.7582, 0.4159, 0.8237], ["Ga", 0.5704, 0.835, 0.7473], ["O", 0.4814, 0.4673, 0.6982], ["Si", 0.4449, 0.1957, 0.4585], ["O", 0.4931, 0.7904, 0.2031], ["Si", 0.1647, 0.3941, 0.6472], ["Si", 0.3372, 0.0456, 0.042], ["N", 0.6113, 0.5601, 0.5352], ["Ga", 0.5812, 0.4254, 0.4531], ["N", 0.1542, 0.2847, 0.1249], ["N", 0.6975, 0.7783, 0.841], ["O", 0.5251, 0.8804, 0.4008], ["O", 0.1995, 0.0921, 0.3146], ["Si", 0.7934, 0.7507, 0.1599], ["N", 0.5787, 0.2612, 0.1353], ["N", 0.5649, 0.458, 0.3046], ["Si", 0.0851, 0.7725, 0.5179], ["N", 0.0543, 0.0468, 0.7896], ["O", 0.4103, 0.9367, 0.064], ["O", 0.7767, 0.8414, 0.2714], ["Si", 0.1586, 0.6369, 0.6847], ["O", 0.0875, 0.2283, 0.4447], ["N", 0.3632, 0.1102, 0.9133], ["N", 0.1314, 0.5025, 0.7408], ["O", 0.364, 0.1322, 0.1428], ["O", 0.6102, 0.6903, 0.3516], ["Ga", 0.9889, 0.494, 0.8376], ["Si", 0.7215, 0.1117, 0.8197], ["O", 0.7394, 0.7573, 0.5048], ["O", 0.6262, 0.1772, 0.8839], ["Si", 0.7117, 0.8732, 0.9498], ["Ga", 0.8214, 0.429, 0.4195], ["Ga", 0.6329, 0.5175, 0.676], ["N", 0.723, 0.5555, 0.798], ["Ga", 0.613, 0.2827, 0.991], ["Ga", 0.998, 0.9482, 0.6763], ["Si", 0.4191, 0.3532, 0.6547], ["O", 0.0464, 0.217, 0.9296], ["O", 0.9124, 0.7037, 0.2016], ["O", 0.0954, 0.4222, 0.5365], ["O", 0.0845, 0.426, 0.9512], ["O", 0.9495, 0.3773, 0.3765], ["O", 0.3123, 0.2142, 0.4599], ["Ga", 0.1485, 0.8686, 0.1346], ["O", 0.3972, 0.6962, 0.3867], ["O", 0.0733, 0.655, 0.583], ["Ga", 0.944, 0.9038, 0.0651], ["Ga", 0.8272, 0.6808, 0.7994], ["O", 0.7207, 0.0279, 0.4339], ["O", 0.1626, 0.6265, 0.977], ["O", 0.274, 0.9098, 0.8791], ["Ga", 0.3971, 0.6008, 0.7225], ["Ga", 0.945, 0.8196, 0.2963], ["N", 0.2881, 0.6491, 0.6301], ["Ga", 0.6189, 0.644, 0.8846], ["Ga", 0.5215, 0.1345, 0.1962], ["N", 0.7782, 0.5655, 0.3737], ["O", 0.585, 0.9043, 0.6061], ["O", 0.8873, 0.3976, 0.7937], ["O", 0.3994, 0.2627, 0.7533], ["Si", 0.2136, 0.393, 0.2049], ["O", 0.2217, 0.7394, 0.1577], ["Si", 0.5235, 0.8955, 0.1225], ["O", 0.3447, 0.3766, 0.2029], ["Ga", 0.4346, 0.4958, 0.9798], ["Ga", 0.6634, 0.2544, 0.6108], ["N", 0.0645, 0.8336, 0.9784], ["Si", 0.1297, 0.3019, 0.9877], ["Si", 0.9662, 0.1179, 0.8871], ["O", 0.9565, 0.7891, 0.4617], ["O", 0.6826, 0.3667, 0.717], ["Ga", 0.667, 0.5592, 0.2534], ["O", 0.7176, 0.3392, 0.4875], ["Ga", 0.3098, 0.7371, 0.5001], ["Ga", 0.15, 0.1333, 0.6872], ["O", 0.3518, 0.5767, 0.074], ["Ga", 0.1952, 0.1397, 0.1735], ["N", 0.1975, 0.0167, 0.0654], ["Ga", 0.7307, 0.0044, 0.5812], ["O", 0.4777, 0.0723, 0.505], ["O", 0.4569, 0.3389, 0.949], ["N", 0.8072, 0.836, 0.0454], ["O", 0.7276, 0.9874, 0.8783], ["Si", 0.4966, 0.7621, 0.3335], ["O", 0.1345, 0.2785, 0.7062], ["O", 0.1705, 0.5143, 0.1617], ["Si", 0.6904, 0.6417, 0.4532], ["O", 0.4778, 0.9418, 0.7985], ["O", 0.2874, 0.0308, 0.7086], ["O", 0.1668, 0.3896, 0.3308], ["N", 0.6986, 0.1202, 0.677], ["Si", 0.0729, 0.3582, 0.4192], ["N", 0.1203, 0.87, 0.6166], ["O", 0.25, 0.3118, 0.9153], ["N", 0.8582, 0.9194, 0.6204], ["Ga", 0.6763, 0.9527, 0.3164], ["O", 0.8499, 0.1592, 0.837], ["O", 0.8785, 0.6986, 0.6577], ["Ga", 0.4919, 0.352, 0.2252], ["O", 0.4925, 0.2144, 0.3346], ["O", 0.7021, 0.6551, 0.144], ["O", 0.516, 0.6873, 0.7626], ["N", 0.3529, 0.8864, 0.5477], ["Si", 0.4815, 0.9376, 0.5194], ["O", 0.2972, 0.3955, 0.6176], ["Si", 0.0697, 0.7108, 0.9106], ["Si", 0.1944, 0.1478, 0.4348], ["N", 0.5856, 0.9955, 0.1998], ["O", 0.1378, 0.7168, 0.792], ["N", 0.5043, 0.2997, 0.548], ["N", 0.951, 0.6369, 0.8863]]}, "structure_after_r2scan": {"lattice_angstrom": [[12.109, 0.011, -0.065], [0.011, 12.038, 0.068], [-0.065, 0.068, 11.935]], "sites_fractional": [["Ga", 0.2062, 0.5013, 0.8852], ["Si", 0.2373, 0.9548, 0.5963], ["Si", 0.8528, 0.7893, 0.5659], ["O", 0.5685, 0.5471, 0.9915], ["O", 0.3481, 0.5272, 0.8548], ["O", 0.5946, 0.8573, 0.0141], ["Ga", 0.1358, 0.9612, 0.9184], ["O", 0.174, 0.7685, 0.4222], ["N", 0.02, 0.9171, 0.2072], ["O", 0.9539, 0.0375, 0.9894], ["Si", 0.2339, 0.622, 0.1022], ["Si", 0.3717, 0.2505, 0.8865], ["O", 0.7281, 0.3698, 0.9455], ["N", 0.1687, 0.0685, 0.546], ["Si", 0.3596, 0.9937, 0.8227], ["Si", 0.7614, 0.4138, 0.8251], ["Ga", 0.5685, 0.8322, 0.7502], ["O", 0.482, 0.467, 0.6984], ["Si", 0.4437, 0.1964, 0.4595], ["O", 0.4911, 0.7898, 0.2021], ["Si", 0.1661, 0.3965, 0.6469], ["Si", 0.3368, 0.0446, 0.0423], ["N", 0.6118, 0.5607, 0.5362], ["Ga", 0.5814, 0.4269, 0.4528], ["N", 0.1539, 0.2848, 0.1257], ["N", 0.6962, 0.7751, 0.8431], ["O", 0.521, 0.8804, 0.4015], ["O", 0.2022, 0.0916, 0.3154], ["Si", 0.7945, 0.7504, 0.1609], ["N", 0.5817, 0.2601, 0.1374], ["N", 0.563, 0.4591, 0.3021], ["Si", 0.0842, 0.7746, 0.5173], ["N", 0.0535, 0.0484, 0.789], ["O", 0.4101, 0.9355, 0.0623], ["O", 0.7783, 0.841, 0.2719], ["Si", 0.159, 0.6388, 0.6847], ["O", 0.0879, 0.2312, 0.4403], ["N", 0.3636, 0.1092, 0.9131], ["N", 0.1324, 0.5038, 0.7405], ["O", 0.3648, 0.1304, 0.1436], ["O", 0.6079, 0.6913, 0.3509], ["Ga", 0.9905, 0.4956, 0.836], ["Si", 0.7214, 0.1107, 0.8194], ["O", 0.7391, 0.7585, 0.5024], ["O", 0.6276, 0.1751, 0.8856], ["Si", 0.7118, 0.8716, 0.9496], ["Ga", 0.8212, 0.4294, 0.4174], ["Ga", 0.633, 0.5172, 0.6786], ["N", 0.7236, 0.5533, 0.8021], ["Ga", 0.6151, 0.2815, 0.9916], ["Ga", 0.9979, 0.9494, 0.6748], ["Si", 0.4189, 0.3545, 0.6543], ["O", 0.0466, 0.2183, 0.9274], ["O", 0.912, 0.7013, 0.2048], ["O", 0.0961, 0.4243, 0.5349], ["O", 0.0863, 0.4267, 0.951], ["O", 0.9506, 0.3833, 0.3734], ["O", 0.3117, 0.2147, 0.462], ["Ga", 0.1484, 0.8687, 0.1362], ["O", 0.3957, 0.6961, 0.3875], ["O", 0.0723, 0.6566, 0.5824], ["Ga", 0.9445, 0.9051, 0.0643], ["Ga", 0.8258, 0.679, 0.8013], ["O", 0.7178, 0.0259, 0.4344], ["O", 0.1648, 0.629, 0.9765], ["O", 0.2725, 0.9102, 0.8786], ["Ga", 0.3967, 0.5994, 0.7232], ["Ga", 0.9458, 0.8183, 0.2972], ["N", 0.2872, 0.651, 0.6309], ["Ga", 0.6196, 0.6392, 0.8893], ["Ga", 0.5206, 0.1335, 0.1964], ["N", 0.7753, 0.5657, 0.3723], ["O", 0.5827, 0.902, 0.6078], ["O", 0.8895, 0.3989, 0.7923], ["O", 0.3985, 0.2623, 0.7526], ["Si", 0.2156, 0.3926, 0.2035], ["O", 0.224, 0.7403, 0.1593], ["Si", 0.5234, 0.8948, 0.1214], ["O", 0.346, 0.3751, 0.1984], ["Ga", 0.4339, 0.4928, 0.9829], ["Ga", 0.6636, 0.2548, 0.6107], ["N", 0.0645, 0.8347, 0.9785], ["Si", 0.1302, 0.3019, 0.9868], ["Si", 0.9662, 0.1194, 0.8858], ["O", 0.955, 0.7912, 0.4626], ["O", 0.6844, 0.366, 0.7176], ["Ga", 0.6634, 0.5614, 0.2511], ["O", 0.7177, 0.3391, 0.4862], ["Ga", 0.3074, 0.7391, 0.4989], ["Ga", 0.1501, 0.1346, 0.6873], ["O", 0.3558, 0.5821, 0.0733], ["Ga", 0.196, 0.1395, 0.173], ["N", 0.1982, 0.0165, 0.0657], ["Ga", 0.7286, 0.002, 0.583], ["O", 0.4778, 0.0728, 0.5067], ["O", 0.4577, 0.3362, 0.9498], ["N", 0.8088, 0.8362, 0.0455], ["O", 0.7287, 0.9849, 0.8755], ["Si", 0.4943, 0.7625, 0.3343], ["O", 0.1366, 0.2799, 0.7057], ["O", 0.1749, 0.5145, 0.1582], ["Si", 0.6901, 0.6421, 0.4527], ["O", 0.4758, 0.9389, 0.7992], ["O", 0.2874, 0.0325, 0.7079], ["O", 0.1703, 0.3924, 0.3305], ["N", 0.6968, 0.119, 0.6763], ["Si", 0.0738, 0.3619, 0.4164], ["N", 0.1194, 0.8719, 0.6152], ["O", 0.2506, 0.3094, 0.9165], ["N", 0.8572, 0.9178, 0.6225], ["Ga", 0.6772, 0.9505, 0.3156], ["O", 0.8489, 0.1596, 0.836], ["O", 0.8748, 0.6946, 0.6573], ["Ga", 0.493, 0.3506, 0.2245], ["O", 0.4903, 0.214, 0.3345], ["O", 0.7016, 0.6573, 0.1413], ["O", 0.5148, 0.6845, 0.7669], ["N", 0.3502, 0.8882, 0.5467], ["Si", 0.4791, 0.9377, 0.5204], ["O", 0.2977, 0.399, 0.6169], ["Si", 0.0695, 0.7122, 0.9104], ["Si", 0.1937, 0.15, 0.4346], ["N", 0.585, 0.9944, 0.1992], ["O", 0.1358, 0.7191, 0.7909], ["N", 0.5034, 0.3012, 0.5476], ["N", 0.9522, 0.6372, 0.887]]}, "run_times": ["r²SCAN and HSE06 on the channel's crystal in our DFT code (8 atoms): 8 s on 16 vCPUs (Intel Xeon).", "melt, quench and vibrations of the glass with PET-MAD, 6 runs (126 atoms): 2,041 to 3,072 s each on 4 vCPUs (AMD EPYC).", "r²SCAN relaxation of the glass in our DFT code, 6 runs (126 atoms): 145 to 223 s each on 16 vCPUs (AMD EPYC).", "levels of the glass in our DFT code, once with HSE06 and twice with dielectric-dependent PBE0, 6 runs (126 atoms): 369 to 1,123 s each on 16 vCPUs (AMD EPYC, Intel Xeon).", "melt and quench of the insulator on the channel with PET-MAD, 10 runs (299 atoms): 1,164 to 3,188 s each on 16 vCPUs (AMD EPYC).", "r²SCAN relaxation of the stack in our DFT code, 10 runs (395 atoms): 195 to 670 s each on 16 vCPUs (AMD EPYC, Intel Xeon)."]}